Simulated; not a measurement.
{"formula": "Rb2Sb2Se3S", "space_group": "P1", "property": "point defect", "of": {"defect": "interstitial H"}, "method": {"name": "HSE06 supercell at one k-point, with the atoms held where r²SCAN+rVV10 left them after a search in PBEsol, and corrected for its size", "program": "VASP 6.6.1, with our DFT code for the band gap and the permittivities, and pydefect 0.10.1 for the correction", "known_error": "Hydrogen's levels were 0.09 eV from measured ones on average in eight semiconductors."}, "notes": ["Charges from +1 to −1 were calculated, in a supercell of 48 atoms whose images lie 12.6 Å apart. There, at one mean-value k-point, away from Γ, VASP relaxed ten defect structures with PBEsol, and then, with r²SCAN+rVV10, the best at each charge that the defect held. A relaxation stops, often at its first step in the second functional, once it is predicted to gain under 4 meV more in the first or 8 meV in the second, and that gain is counted. One that runs out of steps may have up to 50 meV left. The size correction (after Kumagai and Oba) uses a static permittivity of 5 to 32 by axis.", "Only its likeliest places were calculated, so a lower one may have been missed. Only the nearest neighbours are listed, so longer bonds may be left out.", "The remaining notes are on the crystal's structure and ground state.", "The gap in r²SCAN+rVV10 is typically 20 to 30% too narrow, by our tests."], "structure": {"cell": {"a": 6.63, "b": 6.794, "c": 7.117, "alpha": 113.72, "beta": 106.92, "gamma": 93.58}, "sites": [["Rb", "1a", 0, 0, 0], ["Rb", "1a", 0.3137, 0.7146, 0.4805], ["Sb", "1a", 0.5668, 0.44, 0.9929], ["Sb", "1a", 0.7319, 0.2567, 0.4662], ["Se", "1a", 0.3674, 0.2346, 0.5242], ["Se", "1a", 0.8017, 0.6285, 0.4579], ["Se", "1a", 0.9313, 0.4637, 0.9297], ["S", "1a", 0.5105, 0.0928, 0.0101]], "relaxed_in": "r²SCAN+rVV10", "starting_structure": "a calculated one from the Open Quantum Materials Database"}, "values": {"host_band_gap_eV": 2.14, "stable_charges": [1, -1], "transition_levels": [{"charges": "+1/-1", "above_valence_band_eV": 1.35, "below_conduction_band_eV": 0.79}]}, "ground_state": {"method": "r²SCAN+rVV10", "program": "our DFT code", "energy_above_hull_meV_per_atom": 21, "magnetic_order": "none"}, "notes_on_the_results": {"notes": ["VASP then ran HSE06 on four of the defect's structures and on the perfect cell, with the atoms held. Those are the states that were stable in r²SCAN or might become so, and the hybrid hasn't tested any other charge. The valence-band top is the perfect cell's highest level, moved by r²SCAN's step from its k-point to the true top, and the gap of 2.1 eV is HSE06's by our DFT code. These values leave out spin–orbit coupling, which narrows the ground state's gap by 0.05 eV.", "As the Fermi level rises through the gap, the defect's charge goes from +1 to −1. (+1/−1) lies 1.35 eV above the valence-band top and 0.79 eV below the conduction-band bottom. It takes more than one electron at once (negative U), and there the charge 0 lies 0.25 eV higher.", "Counting from the valence-band top, the study from r²SCAN+rVV10's energies, in the same gap, has (+1/−1) at 1.20 eV.", "At a charge of +1, it has 1 S at 1.37 Å. At a charge of −1, it has 1 Sb at 1.78 Å, and one Se atom has moved 1.2 Å away from it."]}, "run_times": {"this_property": ["Our DFT code, r²SCAN single point (8 atoms, 36 k-points): 9 s on 4 vCPUs (Intel Xeon).", "Our DFT code, r²SCAN single point (8 atoms, 150 k-points): 10 s on 16 vCPUs (Intel Xeon).", "Our DFT code, r²SCAN single point with band energies (8 atoms, 36 k-points, bands at 155 k-points): 17 s on 16 vCPUs (Intel Xeon).", "Our DFT code, r²SCAN single point with band energies, 4 runs (8 atoms): from 15 s (36 k-points, bands at 15 k-points) to 26 s (36 k-points, bands at 80 k-points) on 4 vCPUs (Intel Xeon), summing to 81 s.", "Our DFT code, HSE06 single point with band energies (8 atoms, 48 k-points, bands at 3 k-points): 3.4 min on 16 vCPUs (Intel Xeon).", "Our DFT code, r²SCAN DFPT Γ-point phonons, permittivity and Born charges with their ground state (8 atoms, 4×4×4 k-mesh, further k-points of its own for the field's response): 54 s on 16 vCPUs (AMD EPYC).", "pydefect, finite-size charge corrections, 15 runs: 1 to 2 s each on 4 vCPUs, summing to 26 s.", "Its runs, timed or not, include those on the perfect crystal, and the semilocal search for the defect's structures."]}}